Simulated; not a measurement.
{"formula": "CaYCu2Ga4", "space_group": "Amm2", "property": "Bader charges", "method": {"name": "r²SCAN, with Bader's analysis of the density", "program": "our DFT code", "known_error": "In our tests on over 100 crystals, our DFT code's and VASP's mean charges of an element differed by 0.01 e in the median, and by about 0.3 e at most, in perchlorates, where our DFT code's match a calculation with all the electrons."}, "notes": ["Sites are numbered by element in the order of the structure's list, and are given only where an element's atoms differ by 0.05 e or more.", "A Bader charge is not an oxidation state: in a salt it's usually smaller, and in an alloy it also counts how the atoms share the space.", "Our own script averages the atoms' charges, and gives any maximum of the density on a bond between two like atoms of a non-metal or metalloid to those atoms.", "Electrons between the atoms, as in an electride, count as an atom's unless the density has a maximum there."], "values": {"mean_charges_e": {"Ca": 1.33, "Y": 1.62, "Cu": -0.62, "Ga": -0.43}, "charges_of_unlike_sites_e": {"Cu1": -0.57, "Cu2": -0.67}, "mean_basin_volumes_Å3": {"Ca": 13.1, "Y": 15.8, "Cu": 17.0, "Ga": 19.8}}, "structure": {"cell": {"a": 6.564, "b": 4.277, "c": 10.109}, "sites": [["Ca", "2a", 0, 0, 0], ["Y", "2b", 0.5, 0, 0.165], ["Cu", "2a", 0, 0, 0.2882], ["Cu", "2b", 0.5, 0, 0.8751], ["Ga", "4c", 0.1958, 0, 0.7144], ["Ga", "4c", 0.3062, 0, 0.4486]], "relaxed_in": "r²SCAN", "starting_structure": "a calculated one from the Open Quantum Materials Database"}, "ground_state": {"method": "r²SCAN", "program": "our DFT code", "energy_above_hull_meV_per_atom": 41, "magnetic_order": "none"}, "run_times": {"this_property": ["Our DFT code, r²SCAN single point with Bader charges (8 atoms, 600 k-points): 55 s on 4 vCPUs (AMD EPYC)."]}}